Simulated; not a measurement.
{"step": "CH3* → CH2* + H*", "face": "TaSi₂(10-12)", "about": "Part of a network of reactions for the thermal atomic layer deposition of TaSi2 on itself. The slab was cut from the crystal at rev-vdW-DF2's lattice (a = 4.800, c = 6.586 Å), and is 7.6 Å thick, with its lowest 52% of atoms held and Si outermost. In rev-vdW-DF2 it had the lowest surface energy of 24 endings of 6 low-index faces that aren't polar, each in its smallest cell, at chemical potentials midway between those of the film's equilibria with its two neighbouring solids. In rev-vdW-DF2's tests of this slab with Cl, CO and an adatom, a finer k-mesh than the energies' moved an energy of adsorption by up to 0.009 eV (0.6%), a wider cell (where the site was the same) by 0.01 eV (0.7%), and more held layers by 0.06 eV (3.8%), where the percentages are of those energies' mean size.", "method": "Plane-wave PAW DFT in our DFT code. rev-vdW-DF2 made the structures and vibrations, from starts that learned potentials proposed, and r²SCAN+rVV10, optB88-vdW and RPBE are single points on those structures. optB88-vdW is close kin to rev-vdW-DF2, so their agreement shows little, and RPBE has no dispersion, so it binds large fragments too weakly. A star marks what is adsorbed. Each fragment is alone in its cell on a clean face, where a film that grows is crowded and rough. Energies are electronic, with no zero-point energy unless they say so. The slab is Ta27Si60, with its lowest 45 atoms held, in a cell of 1.53 nm² by 22.5 Å, with a dipole correction. Its k-mesh is 2×2 shifted for structures and 3×3 shifted for energies, which are extrapolated from a Gaussian smearing of 0.2 eV. Each energy had a search for lower electronic states. rev-vdW-DF2's also tested for a magnet, and the other methods have spin only where it found one. Wavenumbers are with the slab held still, so by the reduced mass the stretch of a bond to one of its atoms is too low, by up to about half where that atom is much the lighter. Reactants and products are each at their lowest found, and apart, from runs that aren't among those timed here. Atoms count as bonded within 1.22 times the sum of their covalent radii plus 0.1 Å, and hollows of different stacking aren't told apart.", "search": "The learned potential PET-MAD began 18 scans and 40 guesses with the bonds half made, and refined the lowest, which it also tried at 24 other places. Another learned potential climbed from 32 copies of the lowest tops. DFT tried 4 of the lowest paths, and a lower one may exist. Moves between sites and conformers are taken to be faster than the step. One calculator jumped between all these structures, which is the likely cause of any warning on its trajectory's energy.", "known_errors": ["Against 15 barriers of small molecules on Ru, Rh, Ir and NiAl, derived from measurements (three are those of functionals that match molecular beams, one of them RPBE), the mean absolute error was 0.41 eV (46% of the mean size) in rev-vdW-DF2, 0.50 (55%) in r²SCAN+rVV10, 0.35 (39%) in optB88-vdW and 0.16 (18%) in RPBE. On average rev-vdW-DF2 put the 7 from the gas 0.56 eV (77%) too low, the 5 splittings on the surface 0.29 eV (31%) too low and the 3 recombinations 0.28 eV (22%) too high. In rev-vdW-DF2, 29 differences between them of over 0.2 eV (0.87 on average) were 58% off, and 86% had the right sign. So rev-vdW-DF2 missed our pass mark (0.2 eV and 25%, with differences under 50% off and 85% right in sign). RPBE met it. Trends between faces are barely tested. No measured case had a halogen, a precursor or a large ligand, or was on Mo or a silicide.", "A random 162 steps were searched again on PET-MAD alone, about three times as hard and from another seed. In rev-vdW-DF2 its top was over 0.1 eV lower (about 14% of a typical barrier) in 24, and that much higher in 11. Only 10 of the lower ones were converged saddles that lead to the products, and those were at most 0.5 eV lower.", "As a test of the program alone, VASP made r²SCAN+rVV10 single points on the same structures for 1099 steps of smaller fragments without spin. Its barriers differed from our DFT code's by a mean 0.004 eV (0.6% of their mean size), and by at most 0.03."], "outcome": "The top is a saddle that was converged on DFT's forces, with a negative curvature along its mode. DFT relaxations from its two sides gave the structures before and after it. Those could stop at 0.05 eV/Å, so either may be a shelf and no true minimum.", "top_above_the_reactants_eV": {"rev-vdW-DF2": 0.75, "r²SCAN+rVV10": 0.86, "optB88-vdW": 0.77, "RPBE": 0.81, "range": "0.11 eV, 14% of their mean size (0.11 eV without RPBE)"}, "reaction_energy_eV": {"rev-vdW-DF2": 0.15, "r²SCAN+rVV10": 0.18, "optB88-vdW": 0.14, "RPBE": 0.36, "range": "0.22 eV, 106% of their mean size (0.04 eV without RPBE)", "signs": "agree"}, "rates": {"about": "By transition-state theory, at kT/h over the highest in free energy of the top and the two sides, with no tunnelling, diffusion or count of equivalent paths. Where two fragments meet, a constant is per site, and is to be multiplied by both coverages. The adsorbate's atoms vibrate harmonically on a rigid slab, with imaginary modes and those under 50 cm⁻¹ raised to that, which understates the entropy of what is loosely bound.", "°C": [200, 300, 400], "forward": {"rev-vdW-DF2_zero_point_change_to_the_top_eV": -0.13, "rev-vdW-DF2_prefactor_over_the_top_at_300_°C_per_s": "5.0e+12", "log10_rate_constant_per_s": {"rev-vdW-DF2": [6.1, 7.3, 8.1], "r²SCAN+rVV10": [4.9, 6.3, 7.3], "optB88-vdW": [5.8, 7.1, 8.0], "RPBE": [5.5, 6.8, 7.7], "range": [1.2, 1.0, 0.8], "range_without_RPBE": [1.2, 1.0, 0.8]}}, "backward": {"rev-vdW-DF2_zero_point_change_to_the_top_eV": 0.0, "rev-vdW-DF2_prefactor_over_the_top_at_300_°C_per_s": "1.2e+13", "log10_rate_constant_per_s": {"rev-vdW-DF2": [6.7, 7.9, 8.7], "r²SCAN+rVV10": [5.9, 7.2, 8.1], "optB88-vdW": [6.3, 7.6, 8.4], "RPBE": [8.3, 9.2, 9.8], "range": [2.4, 2.0, 1.7], "range_without_RPBE": [0.8, 0.7, 0.6]}}}, "in_rev-vdW-DF2": {"apart": {"CH3*": "C to 1 Si and 1 Ta; H to 1 Ta", "CH2*": "C to 1 Si and 2 Ta; H to 1 Ta", "H*": "H to 1 Si and 1 Ta"}, "along_the_path": {"before": {"eV_against_the_top_on_the_structures_mesh": -0.73, "parting_C1–H4_Å": 1.14, "bonded": "C to 1 Si and 1 Ta; H to 1 Ta"}, "top": {"eV_against_the_top_on_the_structures_mesh": 0.0, "parting_C1–H4_Å": 1.73, "bonded": "C to 1 Si and 1 Ta; H to 1 Ta"}, "after": {"eV_against_the_top_on_the_structures_mesh": -0.38, "parting_C1–H4_Å": 2.56, "bonded": "C to 1 Si and 1 Ta; H to 1 Si and 1 Ta"}}, "at_the_top": {"bonds_to_the_slab_Å": {"C1–Si(s)": [1.87], "C1–Ta(s)": [2.39], "H4–Ta(s)": [1.85]}, "own_bonds_Å": {"C1–H2": 1.1, "C1–H3": 1.1}, "bader_charge_e": -1.08, "bader_charges_e": {"C1": -0.98, "H2": 0.05, "H3": 0.04, "H4": -0.19}, "work_function_eV": {"clean": 4.94, "with_it": 4.74}, "d_band_centre_of_the_bonded_atoms_when_clean_eV": 0.62, "largest_move_of_a_slab_atom_Å": 0.13, "wavenumbers_cm-1": "969i 183 343 468 577 646 869 916 1320 1623 2991 3064", "structure_Å": "C1 0.00 0.00 1.26; H2 0.49 -0.66 1.98; H3 -0.49 0.84 1.76; H4 1.34 1.05 0.98; Ta(s) 1.27 0.34 -0.73; Si(s) -1.12 -0.88 0.06"}}, "doubts": ["Some of these results are doubtful; see the notes after them."], "notes_on_the_results": {"doubts": ["CH2* moves an atom of the slab by 0.92 Å, so it doesn't simply lie on the face as that was cut."]}, "run_times": ["a search for a fragment's poses with the learned potential PET-MAD (91 atoms): 141 s on 16 vCPUs (Intel Xeon).", "a search for a step's saddles with the learned potential PET-MAD (91 atoms): 806 s on 16 vCPUs (AMD EPYC).", "rev-vdW-DF2 search for a saddle and its ends in our DFT code, with the learned potential PET-MAD choosing the steps, 2 runs (91 atoms): 395 to 1,114 s each on 16 vCPUs (AMD EPYC).", "rev-vdW-DF2 relaxation of a slab in our DFT code (87 atoms): 36 s on 16 vCPUs (AMD EPYC).", "rev-vdW-DF2 single point on a slab in our DFT code, with a search for lower electronic states, 3 runs (87 to 91 atoms): 24 to 380 s each on 16 vCPUs (AMD EPYC, Intel Xeon).", "r²SCAN+rVV10 single point on a slab in our DFT code, with a search for lower electronic states, 2 runs (87 to 91 atoms): 109 to 170 s each on 16 vCPUs (AMD EPYC).", "optB88-vdW single point on a slab in our DFT code, with a search for lower electronic states, 2 runs (87 to 91 atoms): 45 to 64 s each on 16 vCPUs (AMD EPYC).", "RPBE single point on a slab in our DFT code, with a search for lower electronic states, 2 runs (87 to 91 atoms): 39 to 122 s each on 16 vCPUs (AMD EPYC, Intel Xeon).", "searches for saddles and their ends with a learned potential, and not DFT (91 atoms): 13 s on one shared H100.", "rev-vdW-DF2 force constants of an adsorbate by finite differences in our DFT code (91 atoms): 1,252 s on 16 vCPUs (Intel Xeon)."]}